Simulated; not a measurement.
{"formula": "AuAl5Te8", "space_group": "P-42m", "property": "lattice thermal conductivity", "of": {"temperature_K": 600}, "method": {"name": "the phonons' Boltzmann equation with three-phonon, four-phonon and isotope scattering, and wave-like tunnelling between branches, on forces from r²SCAN+rVV10", "program": "The DFT code, phono3py 4.13 and FourPhonon 1.3, with our own scripts for the force constants", "known_error": "In our test of r²SCAN near 300 K on 7 crystals with such strongly damped phonons, it was typically a factor of 1.4 from the measured value, and mostly too low."}, "notes": ["The crystal is taken as perfectly ordered, and any mixing of its elements on one kind of site, as in a solid solution, would usually lower the conductivity, and greatly if their masses differ widely.", "The conductivity is a mean over directions, for the perfect lattice as it is at 0 K, whether or not that survives to this temperature.", "The force constants were fitted to the forces in 100 randomly displaced supercells, with Born charges found by perturbation theory with r²SCAN.", "The strongest bonds set the cubic forces' share, which says little of a loosely held atom.", "The carriers' medians are weighted by the heat that each mode carries, and that of the free path needn't be the product of the other two. These medians follow whichever modes still carry the heat, so more scattering can raise them.", "The carriers' speed along a direction is only its part that way, and the figures that name no direction are of the mean.", "Branches are counted from the lowest at each wavevector.", "The phonons' mesh has 605 wavevectors, and a listed mode's share of the heat is that of all its equivalent wavevectors together. The modes nearest Γ also stand for the longer waves that the mesh misses, so their shares, and those of the lowest frequencies, depend on the mesh. The four-phonon rates are sampled at random, so the lifetime and share of a mode that is scattered mostly that way can be far off.", "Tunnelling between branches is in the conductivity, and is left out of the shares of the heat and of the medians.", "An element's sites are numbered in the order in which the structure lists them.", "Wavevectors q are in the reciprocal axes of the conventional cell.", "The values leave out spin–orbit coupling.", "The remaining notes are on the crystal's structure and ground state.", "Without spin–orbit coupling, a narrow gap in r²SCAN+rVV10 of a compound of Sb, Te, Hg or Tl can be too wide as well as too narrow."], "caution": "Some of these results are doubtful; see the notes after them.", "values": {"conductivity_W_per_m_K": 0.62, "conductivity_by_axis_W_per_m_K": {"a": 0.78, "b": 0.78, "c": 0.29}, "isotopically_pure_conductivity_W_per_m_K": 0.62, "conductivity_in_100_nm_grains_W_per_m_K": 0.56, "conductivity_by_axis_within_one_100_nm_grain_W_per_m_K": {"a": 0.72, "b": 0.72, "c": 0.25}, "frequency_below_which_heat_is_carried_in_100_nm_grains_cm-1": {"50%": 57, "90%": 275}, "percent_of_heat_by_the_lowest_three_branches_in_100_nm_grains": 24, "lattice_thermal_diffusivity_mm2_per_s": 0.47, "isochoric_heat_capacity_MJ_per_m3_K": 1.32, "heat_carriers": {"median_free_path_nm": 3.7, "median_speed_km_per_s": 1.2, "median_lifetime_ps": 3.3, "percent_of_heat_capacity_that_carries_half_the_heat": 3.7}, "heat_carriers_along_the_best_direction": {"median_speed_km_per_s": 0.99, "median_lifetime_ps": 3.2, "percent_of_heat_capacity_that_carries_half_the_heat": 3.0}, "heat_carriers_along_the_worst_direction": {"median_speed_km_per_s": 1.0, "median_lifetime_ps": 16, "percent_of_heat_capacity_that_carries_half_the_heat": 0.09}, "frequency_below_which_heat_is_carried_cm-1": {"50%": 53, "90%": 244}, "percent_of_heat_by_frequency_cm-1": {"0 to 50": 46, "50 to 100": 41, "100 to 150": 3, "150 to 200": 0, "200 to 250": 0, "250 to 300": 4, "300 to 350": 5, "over 350": 1}, "percent_of_heat_by_branch": {"1": 14, "2": 9, "3": 8, "4": 9, "5": 3, "6": 6, "7 to 42": 51}, "modes_that_carry_the_most_heat": [{"branch": 1, "at": "q = (1/11, 0, 0)", "equivalent_wavevectors": 4, "frequency_cm-1": 11, "speed_km_per_s": 2.1, "lifetime_ps": 56, "percent_of_heat": 6.2}, {"branch": 3, "at": "q = (0, 0, 1/5)", "equivalent_wavevectors": 2, "frequency_cm-1": 17, "speed_km_per_s": 2.9, "lifetime_ps": 31, "percent_of_heat": 3.6}, {"branch": 1, "at": "q = (1/11, 0, 1/5)", "equivalent_wavevectors": 8, "frequency_cm-1": 11, "speed_km_per_s": 1.5, "lifetime_ps": 29, "percent_of_heat": 2.9}, {"branch": 3, "at": "q = (1/11, 0, 0)", "equivalent_wavevectors": 4, "frequency_cm-1": 16, "speed_km_per_s": 2.9, "lifetime_ps": 13, "percent_of_heat": 2.7}, {"branch": 2, "at": "q = (1/11, 1/11, 0)", "equivalent_wavevectors": 4, "frequency_cm-1": 16, "speed_km_per_s": 2.1, "lifetime_ps": 16, "percent_of_heat": 1.6}, {"branch": 2, "at": "q = (1/11, 1/11, 1/5)", "equivalent_wavevectors": 8, "frequency_cm-1": 16, "speed_km_per_s": 1.6, "lifetime_ps": 16, "percent_of_heat": 1.5}, {"branch": 2, "at": "q = (1/11, 0, 1/5)", "equivalent_wavevectors": 8, "frequency_cm-1": 16, "speed_km_per_s": 1.8, "lifetime_ps": 8.6, "percent_of_heat": 1.3}, {"branch": 1, "at": "q = (1/11, 1/11, 0)", "equivalent_wavevectors": 4, "frequency_cm-1": 10, "speed_km_per_s": 1.3, "lifetime_ps": 29, "percent_of_heat": 1.0}], "heat_capacity_weighted_anharmonic_linewidth_percent_of_frequency": 7.0, "cubic_forces_at_classical_thermal_displacements_percent_of_harmonic": 27, "four_phonon_percent_of_heat_carrying_phonons_scattering": 29, "tunnelling_percent_of_conductivity": 28}, "structure": {"cell": {"a": 5.936, "c": 12.207}, "sites": [["Au", "1a", 0, 0, 0], ["Al", "1b", 0.5, 0.5, 0.5], ["Al", "4m", 0, 0.5, 0.2493], ["Te", "4n", 0.2324, 0.2324, 0.3861], ["Te", "4n", 0.2703, 0.2703, 0.8759]], "relaxed_in": "r²SCAN+rVV10", "starting_structure": "a guess, made by putting other elements into a structure that a learned potential had relaxed, and scaling its cell"}, "ground_state": {"method": "r²SCAN+rVV10", "program": "dft", "energy_above_hull_meV_per_atom": 17, "magnetic_order": "none"}, "notes_on_the_results": {"notes": ["The conductivity would be 36% higher without four-phonon scattering, and 1% lower in the relaxation-time approximation.", "Our own correction for the longest sound waves, which phono3py's mesh samples poorly, gives 7% of the conductivity.", "The grains' walls are taken to scatter every phonon. The conductivity in grains includes 0.17 W/(m K) of tunnelling, which was calculated again with the walls' scattering added to the modes' widths. The values by axis within one grain include tunnelling.", "Tunnelling isn't calculated again for the mean values without four-phonon scattering and with one isotope of each element, but is held at 0.17 W/(m K).", "By the fitted force constants, the lowest optical mode at Γ is 29 cm⁻¹, moving the atoms mostly perpendicular to c, with 51% of its kinetic energy on Au and 44% on Te (30% on Te2 and 14% on Te1); and the lowest mode of the waves that double the cell, at Z, is 19 cm⁻¹, moving the atoms mostly perpendicular to c, with 56% of its kinetic energy on Te (31% on Te2 and 25% on Te1) and 38% on Au. Under 40 cm⁻¹ the fit can be off by tens of cm⁻¹, and can hide a weak instability. A mode can be low because its atoms are heavy, so these shares needn't show which atom is held most loosely.", "At 600 K its phonons are strongly damped. Heat then also shifts their frequencies, which is left out, and can change the value by a third or more.", "A separate calculation of its harmonic spectrum, by frozen waves, found no imaginary mode at its own wavevectors."]}, "run_times": {"this_property": ["Drawing of randomly displaced supercells: 1 s on 4 vCPUs (AMD EPYC).", "r²SCAN+rVV10 single point, 104 runs: from 8 s (42 atoms, 6 k-points) to 35 s (70 atoms, 2×2×2 k-mesh) on 16 vCPUs (AMD EPYC), summing to 31 min.", "r²SCAN DFPT permittivity and Born charges with their ground state (14 atoms, 64 k-points, further k-points of its own for the field's response): 43 s on 16 vCPUs (AMD EPYC).", "phono3py and FourPhonon, phonon Boltzmann transport with three-phonon scattering and randomly sampled four-phonon processes, after a fit of force constants to given forces (14 atoms, 605 three-phonon q-points): 3.5 min on 16 vCPUs (AMD EPYC).", "Together these used 9.4 vCPU-hours."]}}